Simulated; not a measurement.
{"property": "binding of a point defect to a dislocation", "host": "GaAs", "host_structure": "zinc-blende", "dislocation": "90° Shockley partial", "burgers_vector": "1/6⟨112⟩, 2.31 Å long", "line": "⟨110⟩", "glide_plane": "{111}", "core": "As core", "form": "glide set, with the double-period reconstruction", "defect": "Ga in place of As", "series": ["Substitutes for As, and its vacancy, at the 90° Shockley partial (As core; double period) in GaAs, by defect", "Ga in place of As at the dislocations of GaAs, by dislocation"], "definition": "The defect's energy in the perfect crystal less that at its best place found at the core, each over the same cell without it, so that a positive value means attraction. The defect is defined by the atoms added and removed, and may take any shape. The main value has the Fermi level at the middle of each method's own gap, and on each side the charge that HSE06 makes stable there, among those found. The cores' own bands keep their filling.", "cell": "A periodic cell of 576 atoms, 16.0 Å long along the line, has two straight dislocations of opposite sign, joined by a ribbon of intrinsic stacking fault. Each lies 20 Å from the nearest other, and the cell was strained to cancel its mean stress, except along the line. The two cores are chemically unlike, and can carry opposite charges, which shifts each one's electrostatic potential. One dislocation takes the defect.", "method": "Plane-wave PAW DFT in our DFT code, at 0 K, with no vibrations or spin–orbit coupling. Every run has a cutoff of 330 eV (the middle of its fade, and below the program's default for many elements), with our DFT code's larger frozen core for As, and Gaussian smearing of 0.01 eV. r²SCAN relaxed the structures, at its own lattice. The values in HSE06 and a dielectric-dependent r²SCAN hybrid (8.6% exact exchange, which is 1/ε∞ in r²SCAN) are single points on those. Each supercell's energy follows our DFT code's search for lower electronic states, magnetic ones included. The reference is a perfect supercell of 576 atoms with the same length along the line. Forces are under 0.02 eV/Å, at the k-point (¼, ¼, ¼). Charged cells have Kumagai and Oba's correction, with r²SCAN's static permittivity (a mean of 13.7), and the two cells are aligned by the potential at the atoms farthest from the cores. A charge counts only where our own test finds its carriers bound to the defect, and not spread through the cell or along a core. A carrier that only a hybrid's own relaxation would trap is missed.", "search": "At the core the learned potential PET-MAD made 64 relaxations, from unlike sites and from random leaps. At each charge of the main search another learned potential relaxed 44 starts. DFT relaxed 19 structures: the lowest of those and some sites picked for their strain or bonding, and at other charges its own lowest and some with a bond opened. The perfect crystal was searched likewise, with 15 in DFT.", "known_errors": "This kind of calculation missed its small check against measurements. In Si, r²SCAN binds neutral O 44% and neutral B 90% more strongly than measured, and neutral Au 53% more weakly, though measurements average over sites. A weaker check of sites, mostly against images of nitride alloys, passed with 9 of 10: in eight cases in GaN, AlN and diamond (four from one experiment) r²SCAN puts the solute on the observed side of the core, as its size alone would, and in GaN it picks the dislocation that gathers more Al, but not the one that gathers more Mg. Binding energies in other hosts, and the charge levels, are unchecked. In 15 repeats, a cell with 1.8 times the atoms changed r²SCAN's binding by 0.025 eV (3%) on average, and by up to 0.08 eV (20%) for a charged dopant in GaAs. In 5, a longer line changed it by 0.016 eV (1%) on average. In 29 random cases, two searches from different seeds, one twice as wide and neither with exchanges of atoms, gave main values within 0.05 eV in 25. For a vacancy and an interstitial in SiC they differed by 0.6 and 0.7 eV (19 and 66%). In 6 cases the energy at some charge differed by over 0.1 eV, so the other charges and the levels are less sure. On 67 bindings in 14 semiconductors, r²SCAN in VASP differed by 0.024 eV (2%) on average, and at most by 0.18 eV (43%), for Cu in InP. That leaves out five in which VASP ended in another spin state, and those in which it gave no value. In 58 tests of r²SCAN, PBEsol and RPBE on small cells, these settings gave forces within 0.5% of those at 600 eV with the default cores.", "doubts": ["A charged defect's binding here includes the electrostatic potential of a charged line, which depends on the distance to the other core, and in a real crystal on its screening."], "charge": {"at_the_core": -2, "in_the_perfect_crystal": -1}, "binding_energy_eV": {"r²SCAN": 1.83, "HSE06": 1.92, "dielectric-dependent r²SCAN hybrid": 1.92}, "agreement": "All find attraction. They span 0.09 eV, or 5% of their mean size.", "by_charge": {"+2": {"r²SCAN at the core": "not calculated", "r²SCAN in the perfect crystal": "4 Ga at 2.40–2.53 Å, 0.0 μB, and metastable, as freeing carriers to a band gains 0.10 eV"}, "+1": {"r²SCAN at the core": "not calculated", "r²SCAN in the perfect crystal": "4 Ga at 2.42–2.57 Å, 1.0 μB"}, "0": {"r²SCAN at the core": "4 Ga at 2.35–2.52 Å, 0.0 μB, and metastable, as freeing carriers to a band gains 1.25 eV", "r²SCAN in the perfect crystal": "4 Ga at 2.40–2.49 Å, 0.0 μB"}, "−1": {"r²SCAN at the core": "3 Ga + 1 As at 2.37–2.54 Å, 1.0 μB", "r²SCAN in the perfect crystal": "4 Ga at 2.38–2.52 Å, 1.0 μB", "binding_eV": {"r²SCAN": 1.68, "HSE06": 1.76}}, "−2": {"r²SCAN at the core": "3 Ga + 1 As at 2.36–2.54 Å, 0.0 μB", "r²SCAN in the perfect crystal": "4 Ga at 2.36 Å, 0.0 μB", "binding_eV": {"r²SCAN": 1.87, "HSE06": 1.97}}, "−3": {"r²SCAN at the core": "3 Ga + 1 As at 2.36–2.56 Å, 1.0 μB, but not stable while the clean core is neutral, so the core itself may hold these carriers", "r²SCAN in the perfect crystal": "not calculated"}}, "charge_levels": {"about": "Transitions between the charges that count, in eV above the perfect crystal's valence edge, so with no shallow, hydrogen-like ones. HSE06 has only the charges that r²SCAN makes stable in or near its gap, at the core or in the crystal. The core's are given only within the window in which the clean core stays neutral, as judged by the clean array's bands and by opening a bond to trap two carriers. Here it's narrowed by a deeper trap, which separate runs found by relaxing a guest's charged form without the guest.", "r²SCAN": {"crystal's_gap": 0.96, "in_the_perfect_crystal": {"+1/0": 0.05, "0/−1": 0.21, "−1/−2": 0.52}, "window": [0.2, 0.51], "at_the_core": {"−1/−2": 0.33}, "binding_eV_with_the_Fermi_level_at_the_window's_ends": [1.67, 1.86]}, "HSE06": {"crystal's_gap": 1.36, "in_the_perfect_crystal": {"+1/0": 0.13, "0/−1": 0.33, "−1/−2": 0.73}, "window": [0.25, 0.78], "at_the_core": {"−1/−2": 0.52}, "binding_eV_with_the_Fermi_level_at_the_window's_ends": [1.68, 1.97]}}, "by_place": {"about": "r²SCAN's binding at each unlike place that it relaxed, with the charge 0 there and in the perfect crystal. It leaves out 10 where the defect didn't hold that charge or the other dislocation changed, which may be lower.", "columns": ["x from the core's middle (Å)", "y", "the clean site's volume (% over the crystal's)", "nearest atoms", "binding (eV)"], "rows": [[-2.2, -4.0, -6.0, "4 Ga at 2.35–2.52 Å", 0.23], [-9.1, 9.6, 0.2, "4 Ga at 2.39–2.49 Å", 0.04, "between the dislocations"]]}, "structures_in_r²SCAN": {"about": "Of the main states. Atoms are given in Å from the guest, with z along the line, and at the core y normal to {111}. The crystal's nearest neighbours are 2.45 Å apart. A Löwdin charge depends on its basis, and suits only a comparison of the two places.", "clean_core": {"period_ang": 8.02, "in_8.02_ang_of_line": {"rings_of_3_4_5_or_7_atoms": {"5": 4, "7": 8}, "atoms_without_their_four_usual_neighbours": {"As bonded to 1 As and 3 Ga": 4}}, "shortest_and_longest_bonds_ang": {"Ga–As": [2.39, 2.58], "As–As": [2.51, 2.51]}, "least_and_greatest_bond_angle_deg": [94, 133]}, "at_the_core": {"ang_from_the_core's_middle": 0.7, "side": "the extra half-plane's (compressed)", "clean_site's_Voronoi_volume_percent_over_the_crystal's": 2.9, "clean_site's_neighbours": {"As": 1, "Ga": 3}, "electron's_potential_energy_at_the_clean_site_over_the_far_atoms'_eV": -0.81, "nearest_atoms": "3 Ga + 1 As at 2.36–2.54 Å", "ang_off_its_site": 0.02, "host_atoms_that_moved_over_0.3_bonds": 0, "Lowdin_charge_e": -0.16, "moment_added_to_the_cell_muB": 0.0, "charge_correction_eV": 0.2, "atoms": ["Ga 0.00 0.00 0.00", "Ga 1.31 1.02 1.68", "Ga 0.50 -2.29 -0.58", "Ga -0.06 1.06 -2.19", "As -2.31 0.04 1.04", "As -2.34 0.16 -2.82", "Ga -3.50 0.99 -0.84", "As -1.70 -3.28 -0.77", "As 0.74 3.47 1.38", "Ga -2.76 -2.34 1.19", "As 3.61 0.16 1.19", "As 1.68 -3.23 1.36", "As 1.30 0.03 3.97", "Ga 0.72 -2.36 3.42", "As 1.21 0.04 -4.04", "Ga -0.57 4.24 -0.65", "As 0.55 3.45 -2.69"]}, "in_the_perfect_crystal": {"nearest_atoms": "4 Ga at 2.38–2.52 Å", "ang_off_its_site": 0.07, "host_atoms_that_moved_over_0.3_bonds": 0, "Lowdin_charge_e": -0.25, "moment_added_to_the_cell_muB": 1.0, "guest's_Hirshfeld_moment_muB": 0.2, "charge_correction_eV": 0.05, "atoms": ["Ga 0.00 0.00 0.00", "Ga -1.19 0.84 1.88", "Ga 2.22 0.85 -0.11", "Ga -0.08 -2.38 -0.13", "Ga -1.19 0.81 -2.07", "As 1.10 -3.25 1.90", "As 3.44 0.04 1.91", "As -0.06 0.03 3.94", "As -1.18 3.28 -2.04", "As -1.20 3.30 1.99", "As -3.52 0.03 1.99", "As 3.48 0.03 -2.06", "As 2.32 3.31 -0.05", "As 1.13 -3.30 -2.07", "As -2.36 -3.30 -0.06", "As -3.51 0.00 -2.04", "As -0.01 0.00 -4.06"]}}, "run_times": ["r²SCAN relaxation of the host alone in the dipole's cell, with a search for lower electronic states, in our DFT code (576 atoms): 49 s on one H100.", "a search of a defect's sites and shapes, with the learned potential PET-MAD, 2 runs (576 atoms): 280 to 379 s each on 16 vCPUs (AMD EPYC).", "r²SCAN relaxation of the defect in the dipole's cell, with a search for lower electronic states, in our DFT code, 6 runs (576 atoms): 51 to 236 s each on one H100.", "r²SCAN relaxation of the defect in the dipole's cell, with a search for lower electronic states, in our DFT code, 13 runs (576 atoms): 50 to 242 s each on one H200.", "relaxations with a learned potential, and not DFT, 10 runs (576 atoms): 7 to 12 s each on one shared H100.", "HSE06 single point of the defect in the dipole's cell, with a search for lower electronic states, in our DFT code (576 atoms): 117 s on one H100.", "HSE06 single point of the host alone in the dipole's cell, with a search for lower electronic states, in our DFT code (576 atoms): 87 s on one H200.", "HSE06 single point of the defect in the dipole's cell, with a search for lower electronic states, in our DFT code, 2 runs (576 atoms): 87 to 108 s each on one H200.", "r²SCAN relaxation of carriers that the clean core traps, in the dipole's cell, with a search for lower electronic states, in our DFT code, 2 runs (576 atoms): 57 to 72 s each on one H200.", "HSE06 single point of carriers that the clean core traps, in the dipole's cell, with a search for lower electronic states, in our DFT code (576 atoms): 92 s on one H200.", "dielectric-dependent r²SCAN hybrid single point of the defect in the dipole's cell, with a search for lower electronic states, in our DFT code (576 atoms): 117 s on one H200.", "dielectric-dependent r²SCAN hybrid single point of the host alone in the dipole's cell, with a search for lower electronic states, in our DFT code (576 atoms): 120 s on one H200.", "r²SCAN relaxation of the host alone in the perfect supercell, with a search for lower electronic states, in our DFT code (576 atoms): 41 s on one H100.", "r²SCAN relaxation of the defect in the perfect supercell, with a search for lower electronic states, in our DFT code, 9 runs (576 atoms): 51 to 236 s each on one H200.", "r²SCAN relaxation of the defect in the perfect supercell, with a search for lower electronic states, in our DFT code, 6 runs (576 atoms): 48 to 174 s each on one H100.", "HSE06 single point of the defect in the perfect supercell, with a search for lower electronic states, in our DFT code, 4 runs (576 atoms): 88 to 1,352 s each on one H200.", "HSE06 single point of the host alone in the perfect supercell, with a search for lower electronic states, in our DFT code (576 atoms): 87 s on one H200.", "HSE06 single point of the defect in the perfect supercell, with a search for lower electronic states, in our DFT code (576 atoms): 174 s on one H100.", "dielectric-dependent r²SCAN hybrid single point of the defect in the perfect supercell, with a search for lower electronic states, in our DFT code (576 atoms): 130 s on one H200.", "dielectric-dependent r²SCAN hybrid single point of the host alone in the perfect supercell, with a search for lower electronic states, in our DFT code (576 atoms): 114 s on one H200."]}